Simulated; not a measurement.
{"property": "core-level binding energies and their shifts (XPS)", "surface": "Si(100)-(2×1), with one OH and one H on each dimer, and every OH on the same side of the row", "species": "GaCl3 (gallium trichloride), adsorbed whole. Its Ga is bonded to 1 O of the surface. It accepts 1 hydrogen bond.", "structure_from": "r²SCAN+rVV10 in our DFT code relaxed it, after a search with a learned potential. It's the lowest structure found in which the adsorbate stays whole, and its reactions, which may lead lower, weren't searched for. In that functional it lies at -1.54 eV from the clean slab and the free adsorbate.", "series": ["Core levels after adsorption of compounds of Ga on Si(100)-(2×1), with one OH and one H on each dimer, and every OH on the same side of the row, changing the ligands", "Core levels after adsorption of the compounds MCl3 on Si(100)-(2×1), with one OH and one H on each dimer, and every OH on the same side of the row, changing the central atom M", "Core levels after adsorption of GaCl3 on Si(100), changing how the surface is ended"], "slab": "The slab was cut from the bulk crystal, with 7 atomic layers and an H-capped back. The lowest 2 layers and their H are held. The best arrangements from annealing with the learned potential PET-MAD-S were at most 0.01 eV lower in DFT. Here its cell has 56 Si, 24 H, 4 O, Ga and 3 Cl in all, on 1.18 nm², which makes 0.85 of the added species per nm². The clean face is metastable, as a rearranged form of a slab of 84 atoms lies about 0.8 eV lower in r²SCAN+rVV10.", "definition": "A binding energy is the energy that takes one electron out of that atom's core shell, with the other electrons relaxed and the nuclei held, as in the main line of an X-ray photoelectron spectrum (XPS). It counts from the clean face's vacuum level, with the substrate's own lines held where they are on the clean face, as spectra are aligned in practice. A measured spectrum counts from the sample's Fermi level, and so lies several eV lower, so it's the distances between the lines here, the substrate's included, that compare with one. A shift is this line less the other, so that a positive one is a higher binding energy. Its initial-state part is the change in the depth of the shell's Kohn–Sham level without a hole, and its final-state part is the rest, which is negative where the hole is better screened. Satellites, multiplets and vibrations are left out.", "method": "Plane-wave PAW DFT in VASP 6.6.1, in r²SCAN, HSE06 and PBEsol, all on that one structure, with a cutoff of 450 eV, real-space projectors, Gaussian smearing of 0.05 eV, a shifted 2×2 mesh, and the Coulomb kernel cut off across the vacuum. The PAW files are Si_GW, H, O, Ga_d and Cl_GW. Each energy is the difference of two self-consistent total energies, with and without the hole (ΔSCF). The hole is spherical and has no spin, and the rest of the core is frozen. The runs have no spin. The electron leaves the slab. Our own classical correction turns the thin slab, with a hole in every cell, into a thick solid with one hole. It treats the hole as a charge in a layered dielectric (after Komsa and Pasquarello, Phys. Rev. Lett. 110, 095505, 2013), whose permittivity is the slab's own answer to a field in r²SCAN. With a hole the bands' fillings are held, with few or no empty bands, so VASP's warnings of too few bands and of their order are expected. The energy is minimised until a step gains under 3 meV, or for at most 16 steps (twice, if those still gain over 30), in PBEsol from the ground state's orbitals, and then in each other functional from the last one's. That aims at the state which grows out of the ground state, though where the hole pulls an empty level down, electrons can drift into it. HSE06 took one point of that mesh, plus r²SCAN's change from there to the whole mesh. Charges are Bader's, from critic2, and count the hole's own. They're only a rough guide to a shift, since a hole makes its atom's basin swell, and the border between two atoms of one element moves easily. So a species' gain of Bader electrons overstates what the hole draws from the slab, most of all where its atom is bonded to the surface. A bond here is a distance within about 0.4 Å of the sum of two covalent radii.", "scale": "The calculation gives only differences, so each functional is made to match one measured line of each element, which no shift depends on: Ga 2p3/2 at 1116.4 eV from the Fermi level in gallium (as given by the X-Ray Data Booklet), with HSE06 made to match r²SCAN on GaMe3 gas instead; Cl 2p3/2 at 207.39 eV in HCl gas (as given by Beach, 1985); O 1s at 539.9 eV in H2O gas (as given by Ozaki et al., 2016); Si 2p3/2 at 107.1 eV in SiH4 gas (our estimate from the 107.3 eV that Ozaki et al., 2016 give for Si 2p, which we take for the doublet's centre). ", "known_errors": "Our lab check was on bare and ended faces of Si, Ge, diamond and SiC, small organic molecules on Si and Ge, and bare III–V faces. r²SCAN missed 31 measured shifts between two lines of one element in one sample by 0.12 eV on average, or 25% of their mean size (HSE06 by 0.12 eV and PBEsol by 0.14 eV), and by 0.6 at most, and had the right sign in 24 of the 25 of 0.2 eV or more. It missed 6 distances between lines of unlike elements by 0.17 eV on average, or 0.06% (HSE06 by 0.16 eV and PBEsol by 0.24 eV), and by 0.3 at most. In a change of those from one species or surface to another it missed by 0.23 eV, or 25% of the changes' mean size. That met our own marks. It had no case like this one, with such a species on this sort of substrate, so these values' errors may be larger. The scale of Ga is set in a metallic crystal, and carries over to other materials less well. On such scales r²SCAN's binding energies of gases were off from measurements by -0.1 to +0.1 eV for Sn, -1.2 to -0.3 eV for Ti, -1.1 to -0.3 eV for Cr, +0.3 to +0.4 eV for Fe and +0.2 to +0.9 eV for Co (at most 0.3%), and no other element was tested. A distance between such a line and another element's has that error too, and shifts between like compounds should be surer. On the molecules by which we chose the PAW files, r²SCAN's shifts differed on average from those of all-electron PySCF, whose whole core relaxes, by 0.04 eV for Ga (2%; 4 molecules; 0.29 eV in the final-state part alone), 0.09 eV for Cl (3%; 7 molecules; 0.03 eV in the final-state part alone), 0.03 eV for O (2%; 8 molecules; 0.05 eV in the final-state part alone) and 0.18 eV for Si (7%; 6 molecules; 0.11 eV in the final-state part alone). In tests on a few insulators and semiconductors, a line moved by 0.03 eV on average and 0.16 at most with the holes twice as far apart, at the same coverage (21 holes, in PBEsol); by 0.03 eV on average and 0.10 at most with a thicker slab (9 holes, in PBEsol); by 0.01 eV on average and 0.08 at most with a finer k-mesh (15 holes, in PBEsol); by 0.03 eV on average and 0.13 at most with a cutoff of 600 eV and exact projectors (9 holes, in r²SCAN). No shift of a surface species from a free molecule was checked against measurements, and such a one also has the error of the face's vacuum level. The lines are for this coverage, and include the field of the species in the other cells. In three PBEsol tests outside metals, a quarter of the coverage moved a line by 0.14 to 0.37 eV, or 14 to 27% of the species' change to the vacuum level. A line also depends on its structure: bonds 0.02 Å shorter moved one molecule's Hf 4f by 0.22 eV.", "substrate": {"about": "Its own lines are of a hole on one atom near the clean slab's middle, which is only 6 Å under its outermost atoms, moved by their initial-state shifts to the mean of that element's atoms there.", "binding_energy_eV": {"Si 2p3/2": {"r²SCAN": 103.57, "HSE06": 103.68, "PBEsol": 103.71}}, "standard_deviation_of_those_atoms'_levels_in_r²SCAN_eV": {"Si": 0.15}, "electronic_permittivity_in_the_slab's_middle_in_r²SCAN": 11.3, "change_of_the_vacuum_level_from_the_clean_face's_in_r²SCAN_eV": 0.85}, "lines": [{"line": "Ga 2p3/2", "atom": "Ga1", "which_is": "Ga in GaCl3, bonded to 3 Cl, and to O of the surface", "atoms_like_it_with_itself": 1, "bond_lengths_ang": {"Cl": [2.13, 2.15, 2.17], "surface O": [1.95]}, "height_over_the_clean_face's_outermost_heavy_atom_ang": 1.5, "binding_energy_eV": {"r²SCAN": 1123.24, "HSE06": 1123.34, "PBEsol": 1122.97}, "in_r²SCAN": {"bader_charge_without_and_with_the_hole_e": [1.67, 1.97], "species'_gain_of_bader_electrons_with_the_hole": 0.2, "correction_for_the_hole's_images_already_included_eV": 3.06}}, {"line": "Cl 2p3/2", "atom": "Cl2", "which_is": "Cl in GaCl3, bonded to Ga", "atoms_like_it_with_itself": 3, "bond_lengths_ang": {"Ga": [2.15]}, "height_over_the_clean_face's_outermost_heavy_atom_ang": 0.8, "binding_energy_eV": {"r²SCAN": 203.57, "HSE06": 203.57, "PBEsol": 203.55}, "in_r²SCAN": {"bader_charge_without_and_with_the_hole_e": [-0.59, 0.1], "species'_gain_of_bader_electrons_with_the_hole": 0.11, "range_of_the_like_atoms'_initial-state_shifts_from_this_one_eV": [-0.03, 0.2], "correction_for_the_hole's_images_already_included_eV": 3.0}}, {"line": "O 1s", "atom": "O3", "which_is": "surface O bonded to H and Si, and to Ga of the species", "atoms_like_it_with_itself": 1, "bond_lengths_ang": {"H": [0.99], "Si": [1.74], "species Ga": [1.95]}, "hydrogen_bonds": ["donated to O, 1.84 Å from the H"], "height_over_the_clean_face's_outermost_heavy_atom_ang": -0.1, "binding_energy_eV": {"r²SCAN": 537.59, "HSE06": 537.57, "PBEsol": 537.49}, "in_r²SCAN": {"bader_charge_without_and_with_the_hole_e": [-1.47, null], "correction_for_the_hole's_images_already_included_eV": 2.76}}], "clean_face's_top_atoms'_binding_energies_in_r²SCAN_eV": ["O bonded to H and Si, 0.0 Å deep: 536.60"], "structure": {"about": "In Å, with z along the outward normal. The atoms with lines are numbered, and the rest of the species and the slab's nearest atoms follow.", "cell_ang": [[10.872, 0.0, 0.0], [0.0, 10.872, 0.0], [0.0, 0.0, 24.0]], "atoms": ["Ga1 0.00 0.00 0.00", "Cl2 -2.01 0.33 -0.68", "O3 1.09 0.52 -1.53", "Cl 0.41 -2.13 0.11", "Cl 0.80 1.25 1.52", "H 1.73 1.26 -1.37", "Si 1.27 -0.23 -3.09", "H -1.74 -2.60 -0.76", "O 3.06 2.51 -1.55", "H -2.16 3.17 -1.58", "H -4.97 0.35 -1.59", "Si 2.13 1.51 -4.39", "O -2.31 -2.94 -1.47", "H 3.29 -2.28 -1.59", "Si 2.92 -1.98 -3.00", "H 0.53 -5.11 -1.60", "H 3.54 2.85 -0.79", "Si -0.65 -1.19 -4.09"]}, "run_times": ["the ground state of a slab in VASP, in PBEsol and then r²SCAN, with its answer to a field (88 atoms): 767 s on 16 vCPUs (Intel Xeon).", "the ground state of a slab in VASP, in PBEsol and then r²SCAN and then HSE06 (88 atoms): 678 s on 16 vCPUs (Intel Xeon).", "a core hole of a slab in VASP, in PBEsol and then r²SCAN, 3 runs (88 atoms): 251 to 343 s each on 16 vCPUs (AMD EPYC, Intel Xeon).", "a core hole of a slab in VASP, in PBEsol and then r²SCAN and then HSE06, 3 runs (88 atoms): 366 to 391 s each on 16 vCPUs (Intel Xeon)."]}